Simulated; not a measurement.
{"formula": "BaLaPd8B2", "space_group": "P6/mmm", "property": "relaxed structure and formation energy", "method": {"name": "r²SCAN", "program": "dft", "known_error": "On alloys and other crystals with few anions or none in our tests, it missed measured formation enthalpies by 0.05 eV per atom and volumes by 1.5% on average. Its competing phases and elements may have used any of our builds. Put on one zero, their energies agreed within 0.13 meV per atom in nine of ten, but about one magnetic run in fifty ended in another state."}, "notes": ["A learned potential took the relaxation's first steps, and DFT finished it. No distortion of lower symmetry was looked for, except any that an order of spins or orbitals brings, so the crystal may be unstable against one.", "The hull is built from a list of measured and predicted phases of these elements, in the same method. Most of those were relaxed by a learned potential and then loosely by DFT, which in a few left the potential's cell as it was.", "In our tests the cohesive energies of 22 transition metals missed by 0.4 eV per atom on average, and a compound carries its elements' errors in proportion.", "The states at the Fermi level are averaged over about 0.1 eV.", "A label such as Pd1 counts that element's sites, in the structure's order.", "Our list of phases has no other structure of this formula, so none was compared."], "values": {"formation_energy_eV_per_atom": -0.597, "energy_above_hull_meV_per_atom": 4, "cohesive_energy_eV_per_atom": 4.86, "band_gap_eV": 0.0, "states_at_fermi_level_per_eV_per_atom": 0.29, "unenhanced_sommerfeld_coefficient_mJ_per_K2_per_mol_of_atoms": 0.69, "density_g_per_cm3": 9.38, "volume_Å3_per_atom": 16.95, "magnetic_order": "none", "dimensions_of_bonding": 3, "is_polar": false, "nearest_neighbours_Å": {"Pd–B": 2.18, "Pd–Pd": 2.77, "La–Pd": 3.14, "Ba–Pd": 3.2}, "neighbours": {"Ba": "18 Pd (6 at 3.20 and 12 at 3.63 Å) and 2 La at 3.81 Å", "La": "12 Pd at 3.14 Å, 6 B at 3.20 Å and 2 Ba at 3.81 Å", "Pd1": "9 Pd (6 at 2.83 and 3 at 3.20 Å) and 3 Ba at 3.20 Å", "Pd2": "2 B at 2.18 Å (95° apart), 7 Pd (4 at 2.77, 2 at 2.83 and 1 at 2.96 Å), 2 La at 3.14 Å and 2 Ba at 3.63 Å", "B": "6 Pd at 2.18 Å and 3 La at 3.20 Å"}, "lowest_mixture_of_other_formulas": [{"formula": "BaPd4B", "space_group": "Pnma", "share_of_atoms": 0.5, "formation_energy_eV_per_atom": -0.524, "structure_is_from": "the Materials Project"}, {"formula": "LaPd4B", "space_group": "Pnma", "share_of_atoms": 0.5, "formation_energy_eV_per_atom": -0.677, "structure_is_by_analogy": true}], "energy_above_that_mixture_meV_per_atom": 4}, "structure": {"cell": {"a": 5.55, "c": 7.627}, "sites": [["Ba", "1a", 0, 0, 0], ["La", "1b", 0, 0, 0.5], ["Pd", "2c", "1/3", "2/3", 0], ["Pd", "6i", 0.5, 0, 0.3062], ["B", "2d", "1/3", "2/3", 0.5]], "relaxed_in": "r²SCAN", "before_relaxation": {"source": "a calculated one, made by putting other elements into a structure from the Materials Project or the Crystallography Open Database and relaxing it with the learned potential PET-OMat", "space_group": "P6/mmm", "cell": {"a": 5.599, "c": 7.662}, "sites": [["Ba", "1a", 0, 0, 0], ["La", "1b", 0, 0, 0.5], ["Pd", "2c", "1/3", "2/3", 0], ["Pd", "6i", 0.5, 0, 0.3071], ["B", "2d", "1/3", "2/3", 0.5]]}}, "notes_on_the_results": {"notes": ["The formation energy is relative to bcc Ba, double hcp La, fcc Pd (ferromagnetic in r²SCAN, unlike the real metal; the moments lower that metal by about 10 meV per Pd atom) and α-rhombohedral B.", "No lower state came from starting with parallel or opposed spins."]}, "run_times": {"relaxation_and_ground_state": ["The learned potential PET-MAD, first guess at the structure, which DFT may not use (12 atoms): 10 s on 4 vCPUs (AMD EPYC).", "r²SCAN single point, 10 runs (12 atoms): from 7 s (48 k-points, spin-polarised) to 16 s (245 k-points, spin-polarised, light settings) on 4 vCPUs (AMD EPYC), summing to 1.8 min.", "r²SCAN single point, 4 runs (24 atoms, spin-polarised, light settings): from 15 s (147 k-points) to 23 s (120 k-points) on 16 vCPUs (AMD EPYC), summing to 74 s.", "r²SCAN relaxation (12 atoms, 245 k-points, 6 steps): 7 s on 16 vCPUs (AMD EPYC).", "r²SCAN single point with band energies (12 atoms, 245 k-points, bands at 109 k-points): 11 s on 16 vCPUs (AMD EPYC).", "Together these used 32 vCPU-minutes."]}}